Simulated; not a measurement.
{"formula": "Ta2C", "space_group": "P-3m1", "property": "phonon spectrum", "method": {"name": "harmonic phonons by finite displacements in r²SCAN", "program": "The DFT code for the forces and phonopy 4.13 for the interpolation, with our own scripts for the force constants and sums", "known_error": "In our tests on crystals that r²SCAN makes metals without moments, the entropy at 298 K was typically 2% from the measured one and at worst 13% too low (13 crystals), the highest optical frequency at Γ, without any longitudinal shift, typically 4% and at worst 14% (14), and the zone's boundary wasn't tested."}, "notes": ["The force constants are from frozen waves at 8 distinct wavevectors, on a superlattice that is at least 9 Å across.", "The electrons are smeared by 0.15 eV, which weakens any anomaly that comes from the Fermi surface.", "On a superlattice under 10 Å across the displacements may be off by 5% or more, since it has few of the long waves on which they rest.", "The sums over the modes are given whether or not the crystal survives to each temperature, and leave out anharmonicity, thermal expansion and the electrons' part.", "The k-points can move a metal's low modes far: in our tests a denser mesh raised one by half in one metal, and made a large imaginary one real in another.", "An instability that the Fermi surface causes between the calculated wavevectors could be missed, as could a weak one to a uniform strain.", "The Debye temperature is that of a Debye spectrum with the same mean frequency, and can lie far from the usual one, which rests on the sound waves.", "The dispersion's lines are in the reciprocal axes of the conventional cell, and run from Γ up to the wave that doubles the primitive cell. A point with * is interpolated, which is least sure for the lowest branches, and can make a real mode imaginary. On a superlattice under 10 Å across, a low mode with * can be off by half or more, as one was in our test of HfVGe.", "The values leave out spin–orbit coupling."], "caution": "The crystal's structure or ground state is in some doubt; see the notes after the results.", "values": {"has_imaginary_modes": false, "highest_frequency_cm-1": 684, "optical_frequencies_at_gamma_cm-1": [125, 125, 219, 632, 653, 653], "frequencies_at_zone_boundary_cm-1": {"A": [73, 73, 123, 123, 163, 190, 646, 646, 647], "M": [140, 149, 152, 177, 193, 222, 610, 663, 683], "L": [145, 146, 148, 151, 201, 222, 609, 669, 681]}, "dispersion_cm-1": {"(ζ, 0, 0)": {"ζ = 0": [0, 0, 0, 125, 125, 219, 632, 653, 653], "ζ = 1/8*": [46, 48, 87, 130, 140, 214, 630, 650, 651], "ζ = 1/4*": [93, 94, 140, 151, 172, 203, 624, 648, 657], "ζ = 3/8*": [126, 132, 149, 178, 190, 209, 615, 656, 673], "ζ = 1/2": [140, 149, 152, 177, 193, 222, 610, 663, 683]}, "(ζ, ζ, 0)": {"ζ = 0": [0, 0, 0, 125, 125, 219, 632, 653, 653], "ζ = 1/6": [100, 114, 144, 167, 175, 198, 622, 652, 659], "ζ = 1/4*": [140, 147, 159, 177, 188, 202, 617, 667, 676], "ζ = 1/3": [159, 159, 167, 175, 175, 205, 618, 678, 678], "ζ = 1/2": [140, 149, 152, 177, 193, 222, 610, 663, 683]}, "(0, 0, ζ)": {"ζ = 0": [0, 0, 0, 125, 125, 219, 632, 653, 653], "ζ = 1/8*": [27, 27, 54, 125, 125, 217, 634, 652, 652], "ζ = 1/4*": [50, 50, 102, 125, 125, 212, 639, 650, 650], "ζ = 3/8*": [67, 67, 123, 123, 142, 201, 644, 647, 647], "ζ = 1/2": [73, 73, 123, 123, 163, 190, 646, 646, 647]}}, "density_of_states": {"bin_width_cm-1": 40, "percent_of_modes": [0, 2, 6, 29, 22, 8, 0, 0, 0, 0, 0, 0, 0, 0, 0, 11, 20, 3]}, "mean_frequency_cm-1": 321, "mean_frequency_by_element_cm-1": {"Ta": 160, "C": 642}, "debye_temperature_of_the_mean_frequency_K": 615, "widest_gap_cm-1": 381, "branch_groups": [{"branches": 6, "range_cm-1": [0, 223], "kinetic_energy_percent": {"Ta": 99}}, {"branches": 3, "range_cm-1": [604, 684], "kinetic_energy_percent": {"C": 99}}], "zero_point_energy_meV_per_atom": 59.6, "vibrational_free_energy_meV_per_atom": {"50 K": 59, "100 K": 57, "200 K": 45, "298 K": 24, "600 K": -76, "1000 K": -265}, "vibrational_entropy_J_per_K_mol_atoms": {"50 K": 1.5, "100 K": 6.9, "200 K": 16.5, "298 K": 23.8, "600 K": 39.0, "1000 K": 51.2}, "isochoric_heat_capacity_J_per_K_mol_atoms": {"50 K": 4.3, "100 K": 11.1, "200 K": 16.7, "298 K": 19.7, "600 K": 23.2, "1000 K": 24.3}, "isochoric_specific_heat_at_298_K_J_per_g_K": 0.158, "mean_on_site_force_constant_N_per_m": {"Ta": 305, "C": 295}, "rms_displacement_along_one_axis_at_298_K_Å": {"Ta": 0.047, "C": 0.057}, "rms_displacement_along_one_axis_at_0_K_Å": {"Ta": 0.025, "C": 0.048}, "rms_displacement_by_axis_at_298_K_Å": {"Ta": {"c": 0.046, "perpendicular to c": 0.048}, "C": {"c": 0.059, "perpendicular to c": 0.056}}}, "measured": ["Measured: heat capacity 60.95 J/(mol K), or 20.32 J/(K·mol of atoms) (298.15 K).", "Measured: heat capacity 20.32 J/(K·mol of atoms) (298.15 K).", "Measured: standard entropy 83.7 J/(mol K) (hexagonal, 298 K).", "Measured: standard entropy 81.6 J/(mol K) (α, hexagonal, 298 K).", "Measured: standard entropy 20.7 cal/(mol K) (298 K)."], "structure": {"cell": {"a": 3.11, "c": 4.943}, "sites": [["Ta", "2d", "1/3", "2/3", 0.2534], ["C", "1a", 0, 0, 0]], "relaxed_in": "r²SCAN", "starting_structure": "a measured one from the Crystallography Open Database"}, "ground_state": {"method": "r²SCAN", "program": "dft", "energy_above_hull_meV_per_atom": 0, "magnetic_order": "none"}, "notes_on_the_results": {"notes": ["The zone's boundary is listed only where a wave doubles the cell. The softest mode there has 97% of its kinetic energy on Ta, and moves the atoms mostly perpendicular to c. Ta moves furthest.", "The remaining notes are on the crystal's structure and ground state.", "Learned potentials relaxed some other structures of this formula and put them higher, and DFT didn't calculate them, so one may still be lower."]}, "run_times": {"this_property": ["r²SCAN single point (3 atoms, 3,600 k-points): 20 s on 4 vCPUs (Intel Xeon).", "r²SCAN single point, 24 runs: from 12 s (6 atoms, 1,800 k-points) to 2.1 min (18 atoms, 600 k-points) on 16 vCPUs, summing to 18 min.", "phonopy, phonon spectrum and thermal properties from given force constants (3 atoms): 2 s on 4 vCPUs (AMD EPYC).", "phonopy, phonon density of states from given force constants (3 atoms): 2 s on 4 vCPUs (AMD EPYC).", "phonopy, phonon dispersion from given force constants (3 atoms): 2 s on 4 vCPUs (AMD EPYC).", "Together these used 4.7 vCPU-hours."]}}